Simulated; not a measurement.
{"formula": "MnNi2Zn", "space_group": "Fm-3m", "property": "Bader charges", "method": {"name": "r²SCAN, with Bader's analysis of the density", "program": "our DFT code", "known_error": "In our tests on over 100 crystals, our DFT code's and VASP's mean charges of an element differed by 0.01 e in the median, and by about 0.3 e at most, in perchlorates, where our DFT code's match a calculation with all the electrons."}, "notes": ["A Bader charge is not an oxidation state: in a salt it's usually smaller, and in an alloy it also counts how the atoms share the space.", "Our own script averages the atoms' charges, and gives any maximum of the density on a bond between two like atoms of a non-metal or metalloid to those atoms.", "Electrons between the atoms, as in an electride, count as an atom's unless the density has a maximum there.", "The remaining notes are on the crystal's structure and ground state.", "r²SCAN can give a metal moments that are too large, or that the real one lacks, and can choose the wrong order."], "caution": "The crystal's structure or ground state is in some doubt; see the notes after the results.", "structure": {"cell": {"a": 5.751}, "sites": [["Mn", "4a", 0, 0, 0], ["Ni", "8c", 0.25, 0.25, 0.25], ["Zn", "4b", 0.5, 0.5, 0.5]], "relaxed_in": "r²SCAN", "starting_structure": "a calculated one from the Open Quantum Materials Database"}, "values": {"mean_charges_e": {"Mn": 0.62, "Ni": -0.39, "Zn": 0.16}, "mean_basin_volumes_Å3": {"Mn": 10.8, "Ni": 12.7, "Zn": 11.4}}, "ground_state": {"method": "r²SCAN", "program": "our DFT code", "energy_above_hull_meV_per_atom": 0, "magnetic_order": "ferromagnetic"}, "notes_on_the_results": {"notes": ["The remaining notes are on the crystal's structure and ground state.", "The crystal's relaxation moved far from the starting structure.", "The crystal's relaxation began in space group I4/mmm with 4 atoms in the primitive cell, and ended within 0.03 Å of the higher symmetry of space group Fm-3m."]}, "run_times": {"this_property": ["Our DFT code, r²SCAN single point with Bader charges (4 atoms, 16×16×16 k-mesh, spin-polarised): 34 s on 4 vCPUs (AMD EPYC)."]}}